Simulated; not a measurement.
{"formula": "Er3Al5O12", "space_group": "Ia-3d", "property": "sound speeds, the Debye temperature, and rough estimates of the thermal conductivity", "method": {"name": "Christoffel's equation for sound, starting from the crystal as relaxed in MS2", "program": "VASP 6.6.1", "run_in": "MS2", "by_quantity": ["Debye temperature, longitudinal speed of sound, transverse speed of sound: MS2, from the elastic constants"], "in_general": "The elastic constants, from strained cells in the ground state's own method, give the speeds and the Debye temperature. Cahill's model gives the conductivity of a glass, and Slack's formula a rough one for the crystal, with no scattering calculated and the anharmonicity guessed from Poisson's ratio. In our test on 51 measured crystals, with r²SCAN's elastic constants, Slack's was typically off by a factor of 2.6, either way. The ground state's own program gives the stresses. Our own scripts fit the elastic constants to them, and apply the published formulas.", "caveats": ["Our PAW files hold the 4f electrons of Er in the core, as those of a trivalent ion, so its 4f moments and levels are left out unless a method treats that shell by name."]}, "structure": {"cell": {"a": 11.912}, "sites": [["Er", "24c", 0.125, 0, 0.25], ["Al", "16a", 0, 0, 0], ["Al", "24d", 0.375, 0, 0.25], ["O", "96h", 0.0297, 0.0516, 0.6493]], "relaxed_in": "MS2", "starting_structure": "a measured one from the Crystallography Open Database"}, "values": {"longitudinal_sound_speed_of_a_polycrystal_in_km/s": 7.23, "shear_sound_speed_of_a_polycrystal_in_km/s": 4.15, "Debye_mean_of_the_sound_speeds_in_km/s": 4.61, "highest_sound_speed_in_any_direction_in_km/s": 7.27, "lowest_sound_speed_in_any_direction_in_km/s": 4.09, "acoustic_impedance_of_a_polycrystal_in_MRayl": 47.1, "Debye_temperature_from_the_elastic_constants_in_K": 625, "least_lattice_thermal_conductivity_at_300_K_by_Cahill's_model_in_W/(m_K)": 1.4, "lattice_thermal_conductivity_at_300_K_by_Slack's_formula_in_W/(m_K)": 5.5}, "notes_on_the_results": {"notes": ["Sound, from the elastic constants by VASP's MS2: in a polycrystal 7.23 km/s lengthwise and 4.15 in shear, from a bulk modulus of 191 GPa, a shear modulus of 112 GPa and a density of 6.51 g/cm³. Its acoustic impedance is 47.1 MRayl.", "The three waves' speeds in km/s are 7.19, 4.19 and 4.19 along a. Over all directions they range from 4.09 to 7.27.", "Debye temperature: 625 K, from a mean speed of 4.61 km/s, which is over the single crystal's directions and weights the slowest waves most.", "Cahill's model gives 1.40 W/(m K) at 300 K for the conductivity that its lattice would have as a glass, which is roughly the least that it could have.", "Slack's formula gives 5.5 W/(m K) at 300 K, for 80 atoms in the primitive cell and a Grüneisen parameter of 1.52, which is only guessed from Poisson's ratio, 0.25. No scattering of phonons was calculated."]}, "run_times": {"this_calculation": ["The learned potential PET-OMat, finite-difference Hessian to precondition DFT's relaxation, 2 runs (80 atoms): 27 s each on 4 vCPUs (AMD EPYC).", "VASP, MS2 relaxation in a fixed cell for the elastic constants, 2 runs (80 atoms, 3×3×3 k-mesh): 29 min (3 steps) and 39 min (4 steps) on 32 vCPUs (AMD EPYC).", "Together these used 36 vCPU-hours."]}}